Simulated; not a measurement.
{"formula": "Sr2GeS4", "space_group": "Pnma", "property": "spin–orbit splittings at the band edges", "method": {"name": "r²SCAN with spin–orbit coupling", "program": "dft", "known_error": "In our tests on 11 semiconductors with no atom heavier than tellurium, r²SCAN's split-off energies were typically 5% under the measured ones (in Carrier and Wei, arXiv:cond-mat/0403409), while its gaps are usually too narrow, and its spin splittings have had only one test against measurement (Sakano et al., arXiv:1205.3005)."}, "notes": ["The bands, and so the gap, were made self-consistent with spin–orbit coupling, with no atom moved.", "The crystal has an inversion, which with time reversal keeps every level twofold, so no band's spins are split.", "Coordinates of k are in the reciprocal axes of the conventional cell.", "The remaining notes are on the crystal's structure and ground state.", "The gap in r²SCAN+rVV10 is typically 20 to 30% too narrow, by our tests."], "caution": "The crystal's structure or ground state is in some doubt; see the notes after the results.", "values": {"r²SCAN_gap_without_the_coupling_eV": 3.0, "r²SCAN_gap_with_the_coupling_eV": 3.0, "valence_top_at": "near k = (0, 0, 0.42)", "conduction_bottom_at": "near k = (0, 0, 0.46)", "valence_spin_splitting_meV": 0, "valence_spin_splitting_coefficient_α_eV_Å": 0, "conduction_spin_splitting_meV": 0, "conduction_spin_splitting_coefficient_α_eV_Å": 0}, "structure": {"cell": {"a": 14.098, "b": 8.725, "c": 6.47}, "sites": [["Sr", "4a", 0, 0, 0], ["Sr", "4c", 0.223, 0.25, 0.4736], ["Ge", "4c", 0.4042, 0.25, 0.9071], ["S", "4c", 0.051, 0.25, 0.7221], ["S", "4c", 0.4089, 0.25, 0.247], ["S", "8d", 0.1706, 0.5491, 0.2709]], "relaxed_in": "r²SCAN+rVV10", "starting_structure": "a calculated one from the Open Quantum Materials Database"}, "ground_state": {"method": "r²SCAN+rVV10", "program": "dft", "energy_above_hull_meV_per_atom": 23, "magnetic_order": "none"}, "notes_on_the_results": {"notes": ["Without the coupling, neither edge is a threefold level that lies clear of the other bands, so no split-off energy is given.", "The remaining notes are on the crystal's structure and ground state.", "The crystal lies 23 meV per atom above another structure of this formula, one from the Materials Project in space group P2_1/m."]}, "run_times": {"this_property": ["r²SCAN single point (28 atoms, 12 k-points): 18 s on 4 vCPUs (AMD EPYC).", "r²SCAN single point (28 atoms, 48 k-points): 14 s on 16 vCPUs (AMD EPYC).", "r²SCAN single point with band energies, 3 runs (28 atoms, 12 k-points): from 14 s (bands at 29 k-points) to 29 s (bands at 80 k-points) on 16 vCPUs (AMD EPYC), summing to 59 s.", "r²SCAN+SOC single point with band energies (28 atoms, 12 k-points, with a search for the band edges over many further k-points): 30 s on 16 vCPUs (AMD EPYC).", "Together these used 29 vCPU-minutes."]}}